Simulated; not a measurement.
{"formula": "ZrSi", "space_group": "Pnma", "property": "formation and cohesive energy", "units": {"formation energy": "eV per atom", "cohesive energy": "eV per atom"}, "notes": ["These energies are for 0 K, without zero-point motion, and without spin–orbit coupling unless their method names it.", "The starting structure is a calculated one from the Materials Project, with 8 atoms in the primitive cell.", "A method without structure_from relaxed the crystal itself. Its time sums all of its runs on this crystal, with any search of magnetic orders. A method with structure_from starts from that ground state, whose runs its time leaves out, and so does one with relaxed_again_from, which then relaxes the crystal by its own method. Runs on elements and free atoms, which many crystals share, are mostly left out too. Machines differ, so like runs' times can differ severalfold. K-points are counted before symmetry."], "calculated": {"learned potentials": [{"method": "MACE-MPA-0 (a learned potential that was trained on PBE), at its own relaxed structure and not DFT's", "program": "UPET 0.3.1; MACE 0.3.16; ASE 3.30", "values": {"formation energy": -0.949}, "vCPU_hours": 0.22, "longest_run": "The learned potentials MACE-MPA-0, PET-MAD, PET-OMat and PET-OMATPES, relaxation in each (36 atoms): 36 s on 4 vCPUs (AMD EPYC)", "time_is_shared_with": ["PET-MAD", "PET-OMATPES", "PET-OMat"]}, {"method": "PET-MAD (a learned potential that was trained on r²SCAN), at its own relaxed structure and not DFT's", "program": "UPET 0.3.1; MACE 0.3.16; ASE 3.30", "values": {"formation energy": -0.997}, "vCPU_hours": 0.22, "longest_run": "The learned potentials MACE-MPA-0, PET-MAD, PET-OMat and PET-OMATPES, relaxation in each (36 atoms): 36 s on 4 vCPUs (AMD EPYC)", "time_is_shared_with": ["PET-OMATPES", "PET-OMat", "MACE-MPA-0"]}, {"method": "PET-OMat (a learned potential that was trained on PBE), at its own relaxed structure and not DFT's", "program": "UPET 0.3.1; MACE 0.3.16; ASE 3.30", "values": {"formation energy": -0.938}, "vCPU_hours": 0.22, "longest_run": "The learned potentials MACE-MPA-0, PET-MAD, PET-OMat and PET-OMATPES, relaxation in each (36 atoms): 36 s on 4 vCPUs (AMD EPYC)", "time_is_shared_with": ["PET-MAD", "PET-OMATPES", "MACE-MPA-0"]}, {"method": "PET-OMATPES (a learned potential that was trained on r²SCAN), at its own relaxed structure and not DFT's", "program": "UPET 0.3.1; MACE 0.3.16; ASE 3.30", "values": {"formation energy": -0.975}, "vCPU_hours": 0.22, "longest_run": "The learned potentials MACE-MPA-0, PET-MAD, PET-OMat and PET-OMATPES, relaxation in each (36 atoms): 36 s on 4 vCPUs (AMD EPYC)", "time_is_shared_with": ["PET-MAD", "PET-OMat", "MACE-MPA-0"]}], "the local density approximation": [{"method": "LDA", "program": "our DFT code", "notes": ["Its PAW files were made for PBE, and in tests two programs' LDA formation energies typically differed by 0.01 eV per atom, and by 0.02 in oxides."], "values": {"formation energy": -1.018}, "vCPU_hours": 0.12, "longest_run": "Our DFT code, LDA single point with band energies (8 atoms, 320 k-points, bands at 290 k-points): 15 s on 4 vCPUs (Intel Xeon)"}], "GGAs": [{"method": "BLYP", "program": "our DFT code", "values": {"formation energy": -0.718}, "vCPU_hours": 0.15, "longest_run": "Our DFT code, BLYP single point with band energies (8 atoms, 280 k-points, bands at 270 k-points): 16 s on 4 vCPUs (Intel Xeon)"}, {"method": "PBE", "program": "VASP 6.6.1", "values": {"formation energy": -0.947}}, {"method": "PBE", "program": "our DFT code", "values": {"formation energy": -0.945}, "vCPU_hours": 0.12, "longest_run": "Our DFT code, PBE single point with band energies (8 atoms, 320 k-points, bands at 282 k-points): 13 s on 4 vCPUs (Intel Xeon)"}, {"method": "PBEsol", "program": "our DFT code", "values": {"formation energy": -1.026}, "vCPU_hours": 0.12, "longest_run": "Our DFT code, PBEsol single point with band energies (8 atoms, 320 k-points, bands at 282 k-points): 14 s on 4 vCPUs (Intel Xeon)"}, {"method": "PBEsol", "program": "VASP 6.6.1", "values": {"formation energy": -1.027}}, {"method": "revPBE", "program": "our DFT code", "values": {"formation energy": -0.923}, "vCPU_hours": 0.15, "longest_run": "Our DFT code, revPBE single point with band energies (8 atoms, 320 k-points, bands at 275 k-points): 18 s on 4 vCPUs (Intel Xeon)"}, {"method": "RPBE", "program": "our DFT code", "values": {"formation energy": -0.914}, "vCPU_hours": 0.13, "longest_run": "Our DFT code, RPBE single point with band energies (8 atoms, 320 k-points, bands at 275 k-points): 16 s on 4 vCPUs (Intel Xeon)"}], "GGAs with dispersion forces": [{"method": "BEEF-vdW", "program": "VASP 6.6.1", "values": {"formation energy": -0.929}}, {"method": "optB86b-vdW", "program": "VASP 6.6.1", "values": {"formation energy": -0.954}}, {"method": "optB88-vdW", "program": "VASP 6.6.1", "values": {"formation energy": -0.873}}, {"method": "PBE+D3", "program": "our DFT code", "values": {"formation energy": -1.04}, "vCPU_hours": 0.12, "longest_run": "Our DFT code, PBE+D3 single point with band energies (8 atoms, 320 k-points, bands at 282 k-points): 14 s on 4 vCPUs (Intel Xeon)"}, {"method": "rev-vdW-DF2", "program": "VASP 6.6.1", "values": {"formation energy": -0.947}}, {"method": "revPBE+D3", "program": "our DFT code", "values": {"formation energy": -1.102}, "vCPU_hours": 0.13, "longest_run": "Our DFT code, revPBE+D3 single point with band energies (8 atoms, 320 k-points, bands at 290 k-points): 18 s on 4 vCPUs (Intel Xeon)"}, {"method": "rVV10", "program": "VASP 6.6.1", "values": {"formation energy": -0.83}}, {"method": "vdW-DF-cx", "program": "VASP 6.6.1", "values": {"formation energy": -0.997}}, {"method": "vdW-DF2", "program": "VASP 6.6.1", "values": {"formation energy": -0.633}}, {"method": "vdW-DF3-opt2", "program": "VASP 6.6.1", "values": {"formation energy": -0.955}}, {"method": "BEEF-vdW, with its ensemble's spread", "program": "VASP 6.6.1", "relaxed_again_from": "r²SCAN", "uncertainty_of_the_calculation": {"formation energy": 0.18}, "values": {"formation energy": -0.929}}], "meta-GGAs": [{"method": "LAK", "program": "VASP 6.6.1", "values": {"formation energy": -0.924}}, {"method": "MS2", "program": "VASP 6.6.1", "values": {"formation energy": -0.898}}, {"method": "revTPSS", "program": "VASP 6.6.1", "notes": ["In our tests this functional took one or more elements, which it isn't run on, to energies that seem too low by over 0.1 eV per atom. A compound could do the same."], "values": {"formation energy": -1.076}}, {"method": "r²SCAN", "program": "our DFT code", "notes": ["Its formation energy is from ω-Zr (space group P6/mmm, lower in r²SCAN than its usual form) and Si (space group Fd-3m)."], "values": {"formation energy": -0.98, "cohesive energy": 6.16}, "vCPU_hours": 0.13, "longest_run": "Our DFT code, r²SCAN single point (8 atoms, 630 k-points): 8 s on 4 vCPUs (AMD EPYC)"}, {"method": "r²SCAN", "program": "VASP 6.6.1", "notes": ["Its formation energy is from ω-Zr (space group P6/mmm, lower in r²SCAN than its usual form) and Si (space group Fd-3m)."], "values": {"formation energy": -0.98, "cohesive energy": 6.15}}, {"method": "r²SCAN", "program": "ABINIT 10.8.3", "notes": ["Its formation energy is from ω-Zr (space group P6/mmm, lower in r²SCAN than its usual form) and Si (space group Fd-3m)."], "values": {"formation energy": -0.979}}, {"method": "r²SCAN+D3", "program": "our DFT code", "values": {"formation energy": -1.024}, "vCPU_hours": 0.14, "longest_run": "Our DFT code, r²SCAN+D3 single point with band energies (8 atoms, 320 k-points, bands at 27 k-points): 11 s on 4 vCPUs (AMD EPYC)"}, {"method": "r²SCAN+D4", "program": "our DFT code", "values": {"formation energy": -0.998}, "vCPU_hours": 0.22, "longest_run": "Our DFT code, r²SCAN+D4 single point with band energies (8 atoms, 320 k-points, bands at 282 k-points): 19 s on 16 vCPUs (Intel Xeon)"}, {"method": "r²SCAN+rVV10", "program": "our DFT code", "values": {"formation energy": -1.003, "cohesive energy": 6.4}, "vCPU_hours": 0.22, "longest_run": "Our DFT code, r²SCAN+rVV10 single point with band energies (8 atoms, 320 k-points, bands at 282 k-points): 16 s on 16 vCPUs (Intel Xeon)", "notes_on_the_results": {"notes": ["Its formation energy is from ω-Zr (space group P6/mmm, lower in r²SCAN+rVV10 than its usual form) and Si (space group Fd-3m)."]}}, {"method": "r²SCAN-L", "program": "VASP 6.6.1", "notes": ["In our tests this functional took one or more elements, which it isn't run on, to energies that seem too low by over 0.1 eV per atom. A compound could do the same."], "values": {"formation energy": -0.887}}, {"method": "SCAN", "program": "VASP 6.6.1", "values": {"formation energy": -0.968}}], "hybrid functionals": [{"method": "B3LYP", "program": "our DFT code", "values": {"formation energy": -0.813}, "vCPU_hours": 1.4, "longest_run": "Our DFT code, B3LYP relaxation (8 atoms, 108 k-points, 7 steps): 5.0 min on 16 vCPUs (Intel Xeon)"}, {"method": "HSE06", "program": "our DFT code", "values": {"formation energy": -1.036}, "vCPU_hours": 0.63, "longest_run": "Our DFT code, HSE06 relaxation (8 atoms, 108 k-points, 4 steps): 2.1 min on 16 vCPUs (AMD EPYC)"}, {"method": "HSE06", "program": "VASP 6.6.1", "values": {"formation energy": -1.039}}, {"method": "HSE06+D3", "program": "our DFT code", "values": {"formation energy": -1.156}, "vCPU_hours": 1.4, "longest_run": "Our DFT code, HSE06+D3 relaxation (8 atoms, 108 k-points, 7 steps): 4.7 min on 16 vCPUs (Intel Xeon)"}, {"method": "HSEsol", "program": "our DFT code", "values": {"formation energy": -1.079}, "vCPU_hours": 0.63, "longest_run": "Our DFT code, HSEsol relaxation (8 atoms, 108 k-points, 6 steps): 2.1 min on 16 vCPUs (AMD EPYC)"}, {"method": "PBE0", "program": "our DFT code", "values": {"formation energy": -1.041}, "vCPU_hours": 0.73, "longest_run": "Our DFT code, PBE0 relaxation (8 atoms, 108 k-points, 4 steps): 2.5 min on 16 vCPUs (AMD EPYC)"}, {"method": "r²SCAN0", "program": "our DFT code", "values": {"formation energy": -1.059}, "vCPU_hours": 0.97, "longest_run": "Our DFT code, r²SCAN0 relaxation (8 atoms, 108 k-points, 6 steps): 3.4 min on 16 vCPUs (AMD EPYC)"}, {"method": "r²SCANh", "program": "our DFT code", "values": {"formation energy": -1.015}, "vCPU_hours": 0.62, "longest_run": "Our DFT code, r²SCANh relaxation (8 atoms, 108 k-points, 4 steps): 2.1 min on 16 vCPUs (AMD EPYC)"}], "the RPA": [{"method": "RPA", "program": "VASP 6.6.1", "structure_from": "r²SCAN", "qualified_as": {"formation energy": "from hcp Zr"}, "uncertainty_of_the_calculation": {"formation energy": 0.03, "cohesive energy": 0.14}, "notes": ["The RPA's orbitals, r²SCAN's and not PBEsol's, were chosen here partly because they matched measured energies and volumes slightly better, in tests that may have included this crystal."], "values": {"formation energy": -0.93, "cohesive energy": 6.13}}]}, "without_a_value": [{"methods": ["AM05 in VASP", "OFR2 in VASP"], "why": "It gave no result. The electrons did not reach self-consistency."}, {"methods": ["AFQMC on cohesion, on r²SCAN in our DFT code"], "why": "Our set-up doesn't run it: As it's set up here, AFQMC walks closed shells at one k-point, so it takes only an insulator without moments, and this crystal isn't one."}, {"methods": ["diffusion Monte Carlo on cohesion, on r²SCAN in our DFT code"], "why": "Our set-up doesn't run it: As it's set up here, diffusion Monte Carlo takes only an insulator without moments, and this crystal isn't one."}]}